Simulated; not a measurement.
{"formula": "HgCdTe2", "space_group": "P-4m2", "property": "point defect", "of": {"defect": "Te on Hg's site"}, "method": {"name": "DD-RSH-CAM supercell at one k-point, with the atoms held where r²SCAN+rVV10 left them after a search in PBEsol, and corrected for its size", "program": "VASP 6.6.1, with our DFT code for the band gap and the permittivities, and pydefect 0.10.1 for the correction", "known_error": "This sort of defect wasn't checked systematically, but donors' levels deeper than 0.1 eV were 0.4 eV from measured ones on average, and anion vacancies' 0.2 eV."}, "notes": ["The remaining notes are on the crystal's structure and ground state.", "The ground state's two gaps alone don't show whether spin–orbit coupling has inverted the bands.", "With spin–orbit coupling a gap in r²SCAN+rVV10 is usually too narrow, unless the bands are inverted, so it needn't be nearer the real one than the gap without."], "caution": "Some of these results are doubtful; see the notes after them.", "values": {"host_band_gap_eV": 0.96, "stable_charges": [2, 1, 0], "further_charges_may_be_stable": true, "transition_levels": [{"charges": "+2/+1", "above_valence_band_eV": 0.24, "below_conduction_band_eV": 0.72}, {"charges": "+1/0", "above_valence_band_eV": 0.41, "below_conduction_band_eV": 0.55}]}, "structure": {"cell": {"a": 4.615, "c": 6.511}, "sites": [["Hg", "1a", 0, 0, 0], ["Cd", "1c", 0.5, 0.5, 0.5], ["Te", "2g", 0, 0.5, 0.2511]], "relaxed_in": "r²SCAN+rVV10", "starting_structure": "an ordered model of a disordered alloy, made by putting other elements into a structure from the Materials Project or the Crystallography Open Database and relaxing it with the learned potential PET-OMat"}, "ground_state": {"method": "r²SCAN+rVV10", "program": "our DFT code", "energy_above_hull_meV_per_atom": 5, "magnetic_order": "none"}, "notes_on_the_results": {"notes": ["Charges from +4 to 0 were calculated, in a supercell of 48 atoms whose images lie 12.2 Å apart. There, at one mean-value k-point, away from Γ, VASP relaxed 15 defect structures with PBEsol, and then, with r²SCAN+rVV10, the best at each charge that the defect held. A relaxation stops, often at its first step in the second functional, once it is predicted to gain under 4 meV more in the first or 8 meV in the second, and that gain is counted. One that runs out of steps may have up to 50 meV left. The size correction (after Kumagai and Oba) uses a static permittivity of 15.3 to 17.5 by axis. Across a direct gap of only 0.34 eV that permittivity may be too large, and so the correction too small.", "VASP then ran DD-RSH-CAM on three of the defect's structures and on the perfect cell, with the atoms held. Those are the states that were stable in r²SCAN or might become so, and the hybrid hasn't tested any other charge. The valence-band top is the perfect cell's highest level, moved by r²SCAN's step from its k-point to the true top, and the gap of 1.0 eV is DD-RSH-CAM's by our DFT code. These values leave out spin–orbit coupling, which narrows the ground state's gap by 0.24 eV. DD-RSH-CAM's share of exact exchange falls from 100% at short range to 9% at long range, which is the inverse of the crystal's electronic permittivity, and is half way between at 0.4 Å.", "As the Fermi level rises through the gap, the defect's charge goes from +2 to +1, then 0. (+2/+1) lies 0.24 eV above the valence-band top and 0.72 eV below the conduction-band bottom. (+1/0) lies 0.41 eV above the valence-band top and 0.55 eV below the conduction-band bottom. No negative state was found to be stable in the gap.", "Counting from the valence-band top, the study from r²SCAN+rVV10's energies, in HSE06's gap of 0.7 eV, has (+2/+1) at 0.10 eV; (+1/0) at 0.30 eV. That puts (+2/+1) 0.62 eV and (+1/0) 0.42 eV below HSE06's conduction-band bottom.", "At a charge of +2, it has 4 Te at 2.94 to 2.98 Å, where Hg had 4 Te at 2.83 Å. At a charge of +1, with one unpaired electron and 86% of the atoms' spin on two Te, it has 4 Te at 2.91 to 3.38 Å, where Hg had 4 Te at 2.83 Å, and lies 0.6 Å off the site. At a charge of 0, it has 3 Te at 2.91 to 2.94 Å, where Hg had 4 Te at 2.83 Å, and lies 1.1 Å off the site.", "No run was made at a negative charge, since the search stops where PBEsol shows no level of the defect's own for more electrons, so such a state isn't ruled out. That near the valence-band top, and at so high a charge, (+2/+1) may not lie in the gap at all, given the error of the correction for the cell's size. Not every starting structure settled in the search for a distortion that traps an electron at a charge of +2, so a lower state at a charge of +1 may have been missed.", "Places off the site weren't searched at a charge of +4, and so small an ion may lie lower at one. Only the nearest neighbours are listed, so longer bonds may be left out.", "The charge +1 is stable by only 0.08 eV, which is within this method's error, so it may not be stable at all.", "Another form of this crystal is 1 meV per atom lower, so this one may be unstable to a distortion that this supercell can't hold.", "The remaining notes are on the crystal's structure and ground state.", "In r²SCAN+rVV10, a gap as narrow as this crystal's is often half the real one, or less."]}, "run_times": {"this_property": ["Our DFT code, r²SCAN DFPT permittivity and Born charges with their ground state (4 atoms, 256 k-points, 1,372-point k-mesh for the density and further k-points of its own for the field's response): 79 s on 4 vCPUs (AMD EPYC).", "Our DFT code, RPA@r²SCAN dielectric matrix at one q-point with its ground state (4 atoms, 4 k-points, 1,245 empty bands, 150 eV screening cutoff): 13 s on 16 vCPUs (AMD EPYC).", "Our DFT code, DD-RSH-CAM single point (4 atoms, 108 k-points): 35 s on 16 vCPUs (AMD EPYC).", "Our DFT code, r²SCAN single point, 2 runs (4 atoms): 6 s (64 k-points) and 9 s (256 k-points) on 4 vCPUs (AMD EPYC).", "Our DFT code, r²SCAN single point with band energies, 4 runs (4 atoms): from 7 s (150 k-points, bands at 3 k-points) to 12 s (150 k-points, bands at 90 k-points) on 4 vCPUs (AMD EPYC), summing to 34 s.", "Our DFT code, HSE06 single point (4 atoms, 108 k-points): 16 s on 16 vCPUs (AMD EPYC).", "Our DFT code, r²SCAN DFPT Γ-point phonons, permittivity and Born charges with their ground state (4 atoms, 256 k-points, 1,372-point k-mesh for the density and further k-points of its own for the field's response): 25 s on 16 vCPUs (AMD EPYC).", "pydefect, finite-size charge corrections, 22 runs: 2 to 4 s each on 4 vCPUs, summing to 53 s.", "Its runs, timed or not, include those on the perfect crystal, and the semilocal search for the defect's structures."]}}